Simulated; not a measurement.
{"formula": "K9BiP4S16", "space_group": "P2_12_12", "property": "Bader charges", "method": {"name": "r²SCAN+rVV10, with Bader's analysis of the density", "program": "our DFT code", "known_error": "In our tests on over 100 crystals, our DFT code's and VASP's mean charges of an element differed by 0.01 e in the median, and by about 0.3 e at most, in perchlorates, where our DFT code's match a calculation with all the electrons."}, "notes": ["Sites are numbered by element in the order of the structure's list, and are given only where an element's atoms differ by 0.05 e or more.", "A Bader charge is not an oxidation state: in a salt it's usually smaller, and in an alloy it also counts how the atoms share the space.", "Our own script averages the atoms' charges, and gives any maximum of the density on a bond between two like atoms of a non-metal or metalloid to those atoms.", "The values leave out spin–orbit coupling.", "The remaining notes are on the crystal's structure and ground state.", "Without spin–orbit coupling, the gap in r²SCAN+rVV10 of a compound of Pb, Bi or Po can be far wider than the real one, as it is in PbTe and Bi₂Te₃.", "With spin–orbit coupling a gap in r²SCAN+rVV10 is usually too narrow, so it needn't be nearer the real one than the gap without."], "caution": "The crystal's structure or ground state is in some doubt; see the notes after the results.", "values": {"mean_charges_e": {"K": 0.83, "Bi": 1.42, "P": 1.63, "S": -0.97}, "charges_of_unlike_sites_e": {"S1": -0.93, "S2": -0.92, "S3": -1.0, "S4": -1.01, "S5": -1.02, "S6": -0.85, "S7": -1.01, "S8": -0.99}, "mean_basin_volumes_Å3": {"K": 21.3, "Bi": 22.5, "P": 10.0, "S": 32.4}}, "structure": {"cell": {"a": 8.846, "b": 18.166, "c": 9.619}, "sites": [["K", "2a", 0, 0, 0.2318], ["K", "4c", 0.0047, 0.7492, 0.7516], ["K", "4c", 0.0292, 0.7737, 0.2384], ["K", "4c", 0.1265, 0.5889, 0.5177], ["K", "4c", 0.1421, 0.4238, 0.0051], ["Bi", "2a", 0, 0, 0.7242], ["P", "4c", 0.213, 0.8775, 0.5075], ["P", "4c", 0.2256, 0.1381, 0.9796], ["S", "4c", 0.0017, 0.1048, 0.9481], ["S", "4c", 0.0203, 0.1101, 0.5159], ["S", "4c", 0.1513, 0.607, 0.1876], ["S", "4c", 0.1913, 0.5871, 0.8481], ["S", "4c", 0.2013, 0.4172, 0.6727], ["S", "4c", 0.2067, 0.444, 0.3345], ["S", "4c", 0.2268, 0.2491, 1.0068], ["S", "4c", 0.2283, 0.2705, 0.4725]], "relaxed_in": "r²SCAN+rVV10", "starting_structure": "a measured one from the Crystallography Open Database"}, "ground_state": {"method": "r²SCAN+rVV10", "program": "our DFT code", "energy_above_hull_meV_per_atom": 0, "magnetic_order": "none"}, "notes_on_the_results": {"notes": ["The remaining notes are on the crystal's structure and ground state.", "The ground state's band edges weren't searched for again with spin–orbit coupling, so its gap with that may be too wide."]}, "run_times": {"this_property": ["Our DFT code, r²SCAN+rVV10 single point with Bader charges (60 atoms, 24 k-points): 1.8 min on 16 vCPUs (AMD EPYC)."]}}